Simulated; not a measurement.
{"formula": "Ca9In3N2", "space_group": "P-3m1", "property": "magnetic ground state among collinear orders", "method": {"name": "r²SCAN", "program": "dft", "known_error": "On insulators without a U in our tests, it told rightly whether a magnet has a net moment or is an antiferromagnet in 124 of 135, missed measured ordered moments by 0.4 μB on average, and gave an order to 9 of 22 that really have none. Its competing phases and elements may have used one too. Put on one zero, their energies agreed within 0.13 meV per atom in nine of ten, but about one magnetic run in fifty ended in another state."}, "notes": ["The moments are spins alone, and a site's is that within a sphere whose radius is about 0.4 of its atom's shortest bond.", "A label such as In1 counts that element's sites, in the structure's order."], "caution": "Some of these results are doubtful; see the notes after them.", "structure": {"cell": {"a": 7.056, "c": 8.683}, "sites": [["Ca", "3e", 0.5, 0, 0], ["Ca", "6i", 0.176, 0.824, 0.3195], ["In", "1a", 0, 0, 0], ["In", "2d", "1/3", "2/3", 0.6607], ["N", "2d", "1/3", "2/3", 0.1665]], "relaxed_in": "r²SCAN", "starting_structure": "a calculated one from the Alexandria database"}, "values": {"magnetic_order": "antiferromagnetic", "kind_of_order_is_decided_in_this_method": true, "net_moment_μB_per_formula_unit": 0.0, "site_moments_μB": {"In1": [0.38, -0.38], "In2": [0.18, -0.18]}, "list_of_orders": [{"order": "the ground state's order (spins opposed in 2/3 of the In2–In2 pairs at 4.92 Å, 1/3 of the In1–In2 pairs at 5.03 Å and 2/3 of the In2–In2 pairs at 7.18 Å)", "energy_meV_per_magnetic_atom": -18.1}, {"order": "spins opposed in none of the In2–In2 pairs at 4.92 Å and all at 7.18 Å (0.2 μB on only 2/3 of the In)", "energy_meV_per_magnetic_atom": -10.8}, {"order": "spins opposed in 2/3 of the In2–In2 pairs at 4.92 Å and 1/3 at 7.18 Å (0.2 μB on only 2/3 of the In)", "energy_meV_per_magnetic_atom": -3.8}, {"order": "parallel spins (no moment on In)", "energy_meV_per_magnetic_atom": 0}]}, "ground_state": {"method": "r²SCAN", "program": "dft", "energy_above_hull_meV_per_atom": 0}, "notes_on_the_results": {"notes": ["By their coarse meshes of k-points, the list's energies can be several meV off.", "Spins are opposed in 2/3 of the In1–In1 pairs at 7.06 Å and in none at 8.68 Å. The spins form alternating (100) layers, 6.1 Å apart.", "This is the lowest state found from nine collinear starts. The list's distances and energies, per magnetic atom, are from rougher runs with fewer k-points, on the structure relaxed from parallel spins. With the two compared states relaxed and with the full k-points, this state lies 81 meV per magnetic atom below parallel spins. The list leaves out further states, from +71 up. The atoms that count as magnetic here are 1/3 of the In.", "In its magnetic order, a distortion strains the crystal by up to 2.9% and shifts atoms by up to 0.09 Å, which is averaged out in the structure that is given.", "In r²SCAN, a gap as narrow as this crystal's is often half the real one, or less."]}}